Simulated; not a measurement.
{"formula": "Zr3CoCu2", "space_group": "Cmmm", "property": "plasma frequency and Fermi velocity", "method": {"name": "r²SCAN", "program": "The DFT code and BoltzTraP2 26.3.1", "known_error": "In our tests on 28 metals, its plasma frequencies missed the measured ones by 13% in the median and were mostly too high, most of all in the magnets Fe and FeSn, at 1.7 and 2.6 times the measured."}, "notes": ["BoltzTraP2 interpolated the bands from 822 irreducible k-points. The sums over the Fermi surface are at 300 K, without spin–orbit coupling. The plasma frequency is Drude's, unscreened. All electrons are taken to have one mean free path λ, which isn't calculated. Correlations that make electrons heavier are left out.", "These are the figures of the magnetic order that is given, and can change much with that order.", "The remaining notes are on the crystal's structure and ground state.", "r²SCAN puts the magnetic metals Cr, Fe and Co too low in energy beside many of their compounds, so one that has been made can seem unstable, most of all where that element is among its competing phases.", "r²SCAN can give a metal moments that are too large, or that the real one lacks, and can choose the wrong order."], "structure": {"cell": {"a": 4.612, "b": 13.746, "c": 3.235}, "sites": [["Zr", "2a", 0, 0, 0], ["Zr", "4i", 0, 0.3373, 0], ["Co", "2c", 0.5, 0, 0.5], ["Cu", "4j", 0, 0.1705, 0.5]], "relaxed_in": "r²SCAN", "starting_structure": "a calculated one from the Alexandria database"}, "values": {"plasma_frequency_eV": 4.19, "rms_fermi_velocity_1e5_m_per_s": 4.6, "resistivity_times_mean_free_path_1e-16_ohm_m2": 13.7, "lowest_plasma_frequency_eV": 3.94, "highest_plasma_frequency_eV": 4.43, "resistivity_times_mean_free_path_along_best_axis_1e-16_ohm_m2": 12.0, "resistivity_times_mean_free_path_along_worst_axis_1e-16_ohm_m2": 16.1, "spin_polarisation_of_current_percent": -41}, "ground_state": {"method": "r²SCAN", "program": "dft", "energy_above_hull_meV_per_atom": 39, "magnetic_order": "ferrimagnetic"}, "notes_on_the_results": {"notes": ["The plasma frequency is 4.43 eV along c, 4.18 along a and 3.94 along b, with a root mean square of 4.19.", "The resistivity times λ is 12.0 × 10⁻¹⁶ Ω m² along c, 13.4 along a and 16.1 along b, with a harmonic mean of 13.7.", "The mean plasma frequency is 2.27 eV for the majority spin and 3.52 eV for the minority spin, which add in squares. In these sums the two spins have 0.20 and 0.35 states per eV and atom, with root-mean-square velocities of 4.13 and 4.85 × 10⁵ m/s. With one relaxation time, the current's spin polarisation is 41%, in favour of the minority spin."]}, "run_times": {"this_property": ["r²SCAN single point with band energies, 6 runs (6 atoms, 864 k-points, spin-polarised): from 13 s (bands at 132 k-points) to 22 s (bands at 320 k-points) on 16 vCPUs (AMD EPYC), summing to 1.8 min.", "BoltzTraP2, band interpolation and Boltzmann transport, 3 runs (6 atoms, 12 bands): from 6 s (132 irreducible k-points) to 10 s (822 irreducible k-points) on 4 vCPUs (Intel Xeon), summing to 25 s.", "Together these used 30 vCPU-minutes."]}}